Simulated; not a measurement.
{"formula": "CaNi3ZnC", "space_group": "P6/mmm", "property": "orbital make-up of the electronic states", "method": {"name": "r²SCAN, with Löwdin's projections of the states", "program": "our DFT code", "known_error": "In our tests on 61 crystals, our DFT code and VASP agreed within 0.05 eV on a centre and 1 point on a share nine times in ten, but another choice of orbitals often changes a share by 10 to 60% of itself, and typically moves a centre by 0.1 eV, or by 0.3 for an early metal's d and 0.7 for a metal's p."}, "notes": ["Our DFT code projects the states on free atoms' orbitals, made orthogonal by Löwdin's method, and our own script averages over energy, so counts and shares are approximate.", "A shell's centre is the mean energy of the middle 80% of its filled states, over all its element's atoms, and its marks are the means around their 10% and 90% points. Its count includes its share of the bonds, so a formally empty shell has one too.", "In our tests against measurement (in arXiv:1505.05245 and arXiv:2007.11150), r²SCAN put the d states of Zn and Cd 1.6 to 3.2 eV too high.", "Energies are from the Fermi level, and states are counted down to −12 eV, or −17 for Zn 3d and C 2p. A shell may have gaps between its marks, so its centre is a mean and needn't be a level. Weight in a distant band can pull a mark far out, and the centre too.", "Densities of states are of both spins, and are converged to about 5%, except beside narrow peaks and in dips. Those at the Fermi level are averaged over about 0.1 eV, so beside a steep edge they take in its tail.", "The rest of the states lies in shells that aren't named, such as most elements' outer s, or in no orbital, as between the atoms. Most metals' empty p shells aren't projected on, so their neighbours' counts and shares take in part of that weight.", "The empty d shell of Ca is projected on for the shares, and not for the counts.", "The d shell of Ca is wide enough to take in part of the neighbours' states, so its weight at the Fermi level can be too high."], "structure": {"cell": {"a": 5.144, "c": 6.586}, "sites": [["Ca", "1a", 0, 0, 0], ["Ca", "1b", 0, 0, 0.5], ["Ni", "6i", 0.5, 0, 0.3109], ["Zn", "2c", "1/3", "2/3", 0], ["C", "2d", "1/3", "2/3", 0.5]], "relaxed_in": "r²SCAN", "starting_structure": "a calculated one, made by putting other elements into a structure from the Materials Project or the Crystallography Open Database and relaxing it with the learned potential PET-OMat"}, "values": {"filled_shells": {"Ni 3d": {"electrons_per_atom": 8.8, "centre_eV": -2.31, "lower_mark_eV": -4.4, "upper_mark_eV": -1.2}, "Zn 3d": {"electrons_per_atom": 10.0, "centre_eV": -7.38, "lower_mark_eV": -7.6, "upper_mark_eV": -7.0}, "C 2p": {"electrons_per_atom": 3.6, "centre_eV": -5.49, "lower_mark_eV": -7.1, "upper_mark_eV": -1.6}}, "states_at_the_fermi_level_per_eV_per_atom": 0.27, "mean_states_per_eV_per_atom_in_ranges_from_the_fermi_level": {"−1.5 to 0 eV": 0.71, "−0.3 to 0 eV": 0.35, "0 to 0.3 eV": 0.28, "0 to 1.5 eV": 0.41}, "shares_at_the_fermi_level_percent": {"Ni 3d": 53, "C 2p": 13, "Ca 3d": 7, "the rest": 26}, "states_at_the_fermi_level_per_eV_per_atom_of_its_element": {"Ca 3d": 0.12, "Ni 3d": 0.29, "Zn 3d": 0.004, "C 2p": 0.21}}, "ground_state": {"method": "r²SCAN", "program": "our DFT code", "energy_above_hull_meV_per_atom": 0, "magnetic_order": "none"}, "notes_on_the_results": {"notes": ["Within 1.5 eV of the Fermi level the density of states, per eV and atom and averaged over about 0.1 eV, is highest (2.36) at the lower end of that range. Within 1.5 eV of the Fermi level it is lowest (0.24) at +0.35 eV."]}, "run_times": {"this_property": ["Our DFT code, r²SCAN single point with density of states, 2 runs (12 atoms, 384 k-points, 2,250-point k-mesh for the density of states): 14 to 19 s each on 16 vCPUs (AMD EPYC).", "Of these, the runs added for the analysis of the shells (methods run: r²SCAN) used 3.7 vCPU-minutes.", "Of these, the runs added for the analysis of the Fermi level (methods run: r²SCAN) used 5.1 vCPU-minutes.", "A calculation may also rest on runs that weren't added for it."]}}